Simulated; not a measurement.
{"formula": "AcGa3(BO3)4", "space_group": "R32", "property": "spin–orbit splittings at the band edges", "method": {"name": "r²SCAN with spin–orbit coupling", "program": "dft", "known_error": "In our tests on 11 semiconductors with no atom heavier than tellurium, r²SCAN's split-off energies were typically 5% under the measured ones (in Carrier and Wei, arXiv:cond-mat/0403409), while its gaps are usually too narrow, and its spin splittings have had only one test against measurement (Sakano et al., arXiv:1205.3005)."}, "notes": ["The bands, and so the gap, were made self-consistent with spin–orbit coupling, with no atom moved.", "The remaining notes are on the crystal's structure and ground state.", "The gap in r²SCAN is typically 20 to 30% too narrow, by our tests."], "structure": {"cell": {"a": 9.578, "c": 7.645}, "sites": [["Ga", "9d", 0.5538, 0, 0], ["Ac", "3a", 0, 0, 0], ["B", "3b", 0, 0, 0.5], ["B", "9e", 0.4413, 0, 0.5], ["O", "9e", 0.5876, 0, 0.5], ["O", "9e", 0.8545, 0, 0.5], ["O", "18f", 0.0297, 0.2206, 0.1944]], "relaxed_in": "r²SCAN", "starting_structure": "a calculated one from the Alexandria database"}, "values": {"r²SCAN_gap_without_the_coupling_eV": 5.07, "r²SCAN_gap_with_the_coupling_eV": 5.04, "valence_top_at": "Γ", "conduction_bottom_at": "Γ", "valence_spin_splitting_meV": 1, "valence_spin_splitting_coefficient_α_eV_Å": "under 0.05", "conduction_spin_splitting_meV": 0, "conduction_spin_splitting_coefficient_α_eV_Å": "under 0.05"}, "ground_state": {"method": "r²SCAN", "program": "dft", "energy_above_hull_meV_per_atom": 34, "magnetic_order": "none"}, "notes_on_the_results": {"notes": ["Without the coupling, neither edge is a threefold level that lies clear of the other bands, so no split-off energy is given.", "Spins at the valence edge: the band's two branches lie within 1 meV of each other. Near Γ they have no splitting that is linear in k, or one with a coefficient under 0.05 eV Å. The fit gives about 0.041, which is too small to be resolved here.", "Spins at the conduction edge: the band's two branches lie within 1 meV of each other. Near Γ they have no splitting that is linear in k, or one with a coefficient under 0.05 eV Å."]}, "run_times": {"this_property": ["r²SCAN+SOC single point with band energies (20 atoms, 54 k-points, with a search for the band edges over many further k-points): 3.4 min on 16 vCPUs (Intel Xeon)."]}}